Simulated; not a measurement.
{"material": "Pnma Ni₂Si(001) on Pm-3m VIr₃(100)", "family": "joints between two conductors", "design": {"substrate": "VIr3", "film": "Ni2Si", "fit": 1}, "method": "One abrupt interface between two stoichiometric slabs in vacuum, at 0 K, with the film strained to the substrate. Each crystal was relaxed beforehand in r²SCAN+rVV10 in VASP. The learned potential PET-MAD ranked its faces and endings, and with D3 chose the arrangement, and but for a ferromagnet set the film's thinning and inner displacements and each slab's far face, which DFT holds as they are. r²SCAN+rVV10 in our DFT code (PAW, 480 eV, dipole correction) relaxed up to 6 Å on each side of the interface, and the same atoms of each slab alone, for up to three pairs of endings. The values are those of the pair with the highest work of separation less what its two cuts cost in the potential.", "check_against_measurements": {"summary": "The works were compared with published values for 30 pairs. The 6 pairs of solid elements, whose values rest on estimated surface energies, were 0.27 J/m² off (root mean square), but the 24 of a metal on a carbide, nitride or boride, mostly measured as liquid drops and then raised by 28% (the median by which the solid metals' calculated surface energies exceed their liquids' measured surface tensions), were 1.3 J/m² too high on average, and their differences hardly beat predicting none (1.15 against 1.26 J/m²). The work functions of 41 faces, nearly all of elements, were 0.31 eV off, and 0.11 eV too low on average. Works between other compounds, and the distance, are unchecked. About a fifth of the library was added after this comparison: most of its magnets, ordered alloys and semimetals, every crystal of over 24 atoms, and those with Pr, Nd or a noble gas.", "properties": {"work of separation": {"bar": "missed, with an error in a change of 1.18 J/m², against a bar of 0.45 and 1.44 for predicting no change", "least_change_taken_as_resolved": "1.45 J/m²"}, "contact potential": {"bar": "missed, with an error in a change of 0.41 eV, against a bar of 0.30 and 0.82 for predicting no change", "least_change_taken_as_resolved": "0.45 eV"}}}, "known_limit": "Where a line on other endings gives only their values, their warnings weren't printed. Such an ending may have a field, charge in its bands, next to no gap or rearranged atoms, as about half of those in a test of junctions did.", "warnings": ["Nothing tests whether the two crystals would react, or whether this interface could be grown. Other faces, endings or oxygen contents can give very different values."], "substrate": {"formula": "VIr3", "space_group": "Pm-3m", "lattice_lengths_A": [3.8, 3.8, 3.8], "face": "(100)", "cells_in_the_ending": 1, "outer_planes_before_relaxing": "VIr, Ir₂ at 1.9 Å", "bare_work_function_eV": 5.28}, "film": {"formula": "Ni2Si", "space_group": "Pnma", "lattice_lengths_A": [4.913, 3.698, 6.996], "face": "(001)", "cells_in_the_ending": 1, "outer_planes_before_relaxing": "Ni, Si at 0.6 Å, Ni at 1.0 Å, Ni at 1.9 Å", "bare_work_function_eV": 4.69}, "fit": "3 cells of Ni₂Si(001) on 4 of VIr₃(100), with [010] along [010], in 57.7 Å² and 136 atoms; the film is strained by +3.1% and +2.8% in the plane and −1.8% along its normal", "values": {"work_of_separation_J_per_m2": 5.08, "shortest_distance_across_A": 2.23, "contact_potential_eV": -0.59}, "standard_errors": {"work_of_separation_J_per_m2": 0.01, "contact_potential_eV": 0.05, "shortest_distance_across_A": 0.04}, "definitions": {"work_of_separation_J_per_m2": "The energy to part the interface into two relaxed slabs, with the film still strained.", "shortest_distance_across_A": "The shortest distance between an atom of the substrate and one of the film.", "contact_potential_eV": "The film's work function less the substrate's, on the bare faces that join.", "standard_errors": "Rough allowances for tied endings, a field in a slab or charge in r²SCAN's bands. They aren't statistical, and leave out the method's own error."}, "search": ["the learned potential PET-MAD, with D3's dispersion, relaxed 48 placings of 6 pairs of endings, and has a work of separation of 5.35 J/m² for this one", "VIr₃ ends, before relaxing and in one cell of its face, in VIr, Ir₂ at 1.9 Å", "Ni₂Si ends, before relaxing and in one cell of its face, in Ni, Si at 0.6 Å, Ni at 1.0 Å, Ni at 1.9 Å"], "other_endings": ["in the same DFT with Ni₂Si ending in Ni, Si at 0.4 Å, Ni at 1.0 Å, Ni at 1.6 Å, which ranks 0.10 J/m² behind: contact potential −0.68 eV and work of separation 5.10 J/m²", "in the same DFT with Ni₂Si ending in Si, Ni at 0.4 Å, Ni at 1.2 Å, Si at 1.6 Å, which ranks 0.40 J/m² behind: contact potential −0.40 eV and work of separation 4.78 J/m²", "another pair of endings ties with the first, in this ranking or in the potential's alone, so its values could have come first"], "bonding": "shortest distance across 2.23 Å (Ni–V, the film's atom first); contacts within 1.17 times their covalent radii and 0.7 Å of both atoms' shortest: Ni–V 15.6 per nm² at 2.23–3.22 Å, Si–Ir 6.9 per nm² at 2.31–2.59 Å, Ni–Ir 17.3 per nm² at 2.49–2.78 Å, Si–V 6.9 per nm² at 2.59–2.85 Å", "structure": {"cell_A": [[3.8, 0.0, 0.0], [0.0, 15.199, 0.0], [0.0, 0.0, 40.96]], "symbols": "Ir Ir V Ir Ir Ir V Ir Ir Ir V Ir Ir Ir V Ir Ir Ir V Ir Ir Ir V Ir Ir Ir V Ir Ir Ir V Ir Ir Ir V Ir Ir Ir V Ir Ir Ir V Ir Ir Ir V Ir Ir Ir V Ir Ir Ir V Ir Ir Ir V Ir Ir Ir V Ir Ni Si Ni Ni Si Ni Ni Si Ni Ni Si Ni Ni Si Ni Ni Si Ni Ni Si Ni Ni Si Ni Ni Si Ni Ni Si Ni Ni Si Ni Ni Si Ni Ni Si Ni Ni Si Ni Ni Si Ni Ni Si Ni Ni Si Ni Ni Si Ni Ni Si Ni Ni Si Ni Ni Si Ni Ni Si Ni Ni Si Ni Ni Si Ni", "substrate_atoms": 64, "positions_from_the_learned_potential_A": [[0.0, 1.9, 6.76], [1.91, 15.2, 6.76], [0.0, 0.0, 8.48], [1.9, 1.9, 8.55], [0.0, 1.9, 10.47], [1.9, 0.0, 10.47], [0.0, 0.0, 12.35], [1.9, 1.9, 12.35], [0.0, 1.9, 14.25], [1.9, 0.0, 14.25], [3.79, 0.0, 16.13], [1.89, 1.88, 16.16], [3.78, 1.91, 18.09], [1.87, 0.01, 18.14], [3.76, 15.13, 20.04], [1.85, 1.96, 19.95], [0.0, 5.7, 6.76], [1.91, 3.8, 6.76], [0.0, 3.8, 8.48], [1.9, 5.7, 8.55], [0.0, 5.7, 10.47], [1.9, 3.8, 10.47], [0.0, 3.8, 12.35], [1.9, 5.7, 12.35], [0.0, 5.7, 14.25], [1.9, 3.8, 14.25], [0.01, 3.78, 16.11], [1.92, 5.71, 16.14], [0.04, 5.71, 18.05], [1.9, 3.81, 18.03], [3.79, 3.82, 19.86], [1.93, 5.68, 19.96], [0.0, 9.5, 6.76], [1.91, 7.6, 6.76], [0.0, 7.6, 8.48], [1.9, 9.5, 8.55], [0.0, 9.5, 10.47], [1.9, 7.6, 10.47], [0.0, 7.6, 12.35], [1.9, 9.5, 12.35], [0.0, 9.5, 14.25], [1.9, 7.6, 14.25], [0.02, 7.59, 16.08], [1.91, 9.5, 16.14], [0.02, 9.48, 18.04], [1.96, 7.6, 18.06], [0.12, 7.62, 19.79], [1.92, 9.53, 19.99], [0.0, 13.3, 6.76], [1.91, 11.4, 6.76], [0.0, 11.4, 8.48], [1.9, 13.3, 8.55], [0.0, 13.3, 10.47], [1.9, 11.4, 10.47], [0.0, 11.4, 12.35], [1.9, 13.3, 12.35], [0.0, 13.3, 14.25], [1.9, 11.4, 14.25], [3.8, 11.42, 16.09], [1.88, 13.32, 16.16], [3.76, 13.31, 18.07], [1.88, 11.4, 18.03], [3.76, 11.32, 19.75], [1.81, 13.27, 19.97], [3.26, 4.98, 34.2], [1.36, 8.86, 33.79], [1.37, 6.5, 33.43], [3.26, 8.13, 32.66], [3.27, 5.94, 32.22], [1.37, 9.67, 31.58], [1.36, 7.14, 30.99], [3.27, 8.43, 30.39], [3.26, 5.65, 30.0], [1.37, 9.0, 29.18], [1.37, 6.25, 28.84], [3.26, 7.51, 28.2], [3.27, 4.98, 27.57], [1.37, 8.78, 26.93], [1.35, 6.47, 26.57], [3.23, 8.18, 25.79], [3.23, 5.89, 25.41], [1.31, 9.68, 24.78], [1.18, 7.2, 24.11], [3.1, 8.66, 23.62], [2.99, 5.63, 23.2], [1.11, 9.09, 22.32], [0.96, 6.17, 22.02], [2.79, 7.53, 21.72], [3.26, 15.11, 34.2], [1.36, 3.8, 33.79], [1.37, 1.44, 33.43], [3.26, 3.07, 32.66], [3.27, 0.87, 32.22], [1.37, 4.6, 31.58], [1.36, 2.08, 30.99], [3.27, 3.37, 30.39], [3.26, 0.58, 30.0], [1.37, 3.94, 29.18], [1.37, 1.19, 28.84], [3.26, 2.45, 28.2], [3.27, 15.11, 27.57], [1.37, 3.72, 26.93], [1.42, 1.43, 26.56], [3.26, 3.15, 25.74], [3.35, 0.86, 25.39], [1.29, 4.59, 24.68], [1.44, 2.09, 24.03], [3.38, 3.45, 23.5], [3.54, 0.33, 23.19], [1.72, 3.86, 21.89], [1.72, 0.96, 22.04], [3.69, 2.23, 21.68], [3.26, 10.05, 34.2], [1.36, 13.93, 33.79], [1.37, 11.57, 33.43], [3.26, 13.2, 32.66], [3.27, 11.0, 32.22], [1.37, 14.74, 31.58], [1.36, 12.21, 30.99], [3.27, 13.5, 30.39], [3.26, 10.72, 30.0], [1.37, 14.07, 29.18], [1.37, 11.32, 28.84], [3.26, 12.58, 28.2], [3.27, 10.04, 27.57], [1.37, 13.85, 26.93], [1.35, 11.52, 26.6], [3.29, 13.2, 25.86], [3.25, 10.93, 25.39], [1.51, 14.71, 24.8], [1.54, 12.14, 24.17], [3.47, 13.38, 23.71], [3.42, 10.87, 23.09], [1.67, 14.0, 22.41], [1.67, 11.36, 21.71], [3.64, 12.79, 21.57]], "relaxed_positions_A": [[0.0, 1.9, 6.76], [1.91, 15.2, 6.76], [0.0, 0.0, 8.48], [1.9, 1.9, 8.55], [0.0, 1.9, 10.47], [1.9, 0.0, 10.47], [0.0, 0.0, 12.35], [1.9, 1.9, 12.35], [0.0, 1.9, 14.25], [1.9, 0.0, 14.25], [3.79, 0.0, 16.12], [1.89, 1.88, 16.15], [3.78, 1.9, 18.09], [1.87, -0.0, 18.14], [3.77, 15.15, 20.04], [1.86, 1.95, 19.93], [0.0, 5.7, 6.76], [1.91, 3.8, 6.76], [0.0, 3.8, 8.48], [1.9, 5.7, 8.55], [0.0, 5.7, 10.47], [1.9, 3.8, 10.47], [0.0, 3.8, 12.35], [1.9, 5.7, 12.35], [0.0, 5.7, 14.25], [1.9, 3.8, 14.25], [0.0, 3.78, 16.11], [1.92, 5.7, 16.14], [0.03, 5.71, 18.05], [1.9, 3.81, 18.03], [3.78, 3.83, 19.88], [1.91, 5.67, 19.94], [0.0, 9.5, 6.76], [1.91, 7.6, 6.76], [0.0, 7.6, 8.48], [1.9, 9.5, 8.55], [0.0, 9.5, 10.47], [1.9, 7.6, 10.47], [0.0, 7.6, 12.35], [1.9, 9.5, 12.35], [0.0, 9.5, 14.25], [1.9, 7.6, 14.25], [0.01, 7.58, 16.09], [1.91, 9.5, 16.13], [0.02, 9.48, 18.04], [1.95, 7.6, 18.06], [0.13, 7.61, 19.83], [1.91, 9.52, 19.96], [0.0, 13.3, 6.76], [1.91, 11.4, 6.76], [0.0, 11.4, 8.48], [1.9, 13.3, 8.55], [0.0, 13.3, 10.47], [1.9, 11.4, 10.47], [0.0, 11.4, 12.35], [1.9, 13.3, 12.35], [0.0, 13.3, 14.25], [1.9, 11.4, 14.25], [3.8, 11.41, 16.08], [1.88, 13.32, 16.15], [3.77, 13.31, 18.08], [1.89, 11.4, 18.04], [3.77, 11.31, 19.78], [1.83, 13.26, 19.95], [3.24, 4.98, 34.21], [1.34, 8.86, 33.8], [1.34, 6.5, 33.44], [3.24, 8.13, 32.68], [3.24, 5.93, 32.23], [1.34, 9.67, 31.59], [1.34, 7.14, 31.01], [3.24, 8.43, 30.4], [3.24, 5.65, 30.01], [1.34, 9.0, 29.2], [1.34, 6.25, 28.85], [3.24, 7.51, 28.21], [3.24, 4.97, 27.58], [1.34, 8.78, 26.94], [1.33, 6.47, 26.58], [3.21, 8.19, 25.79], [3.22, 5.9, 25.44], [1.3, 9.69, 24.8], [1.14, 7.21, 24.1], [3.07, 8.65, 23.6], [2.98, 5.68, 23.23], [1.1, 9.14, 22.32], [0.95, 6.1, 22.01], [2.72, 7.52, 21.7], [3.24, 15.11, 34.21], [1.34, 3.8, 33.8], [1.34, 1.43, 33.44], [3.24, 3.07, 32.68], [3.24, 0.87, 32.23], [1.34, 4.6, 31.59], [1.34, 2.07, 31.01], [3.24, 3.37, 30.4], [3.24, 0.58, 30.01], [1.34, 3.93, 29.2], [1.34, 1.18, 28.85], [3.24, 2.44, 28.21], [3.24, 15.11, 27.58], [1.34, 3.71, 26.94], [1.39, 1.44, 26.58], [3.24, 3.17, 25.74], [3.33, 0.9, 25.4], [1.29, 4.62, 24.72], [1.48, 2.1, 24.05], [3.42, 3.48, 23.48], [3.55, 0.38, 23.23], [1.72, 3.84, 21.94], [1.73, 0.99, 22.03], [3.69, 2.23, 21.67], [3.24, 10.04, 34.21], [1.34, 13.93, 33.8], [1.34, 11.57, 33.44], [3.24, 13.2, 32.68], [3.24, 11.0, 32.23], [1.34, 14.73, 31.59], [1.34, 12.21, 31.01], [3.24, 13.5, 30.4], [3.24, 10.71, 30.01], [1.34, 14.06, 29.2], [1.34, 11.32, 28.85], [3.24, 12.58, 28.21], [3.24, 10.04, 27.58], [1.34, 13.85, 26.94], [1.33, 11.52, 26.62], [3.28, 13.21, 25.85], [3.23, 10.94, 25.42], [1.51, 14.73, 24.84], [1.51, 12.18, 24.2], [3.45, 13.43, 23.69], [3.4, 10.89, 23.14], [1.66, 14.03, 22.4], [1.69, 11.36, 21.71], [3.64, 12.79, 21.59]], "largest_force_eV_per_A": 0.017}, "run_times": ["structure search with the learned potential PET-MAD and D3 (136 atoms): 274 s on 16 vCPUs (AMD EPYC).", "r²SCAN+rVV10 relaxation of a slab in our DFT code, 7 runs (64 to 136 atoms): 82 to 560 s each on 16 vCPUs (AMD EPYC, Intel Xeon).", "r²SCAN+rVV10 single point of a slab in our DFT code, 7 runs (64 to 136 atoms): 34 to 676 s each on 16 vCPUs (AMD EPYC, Intel Xeon)."]}